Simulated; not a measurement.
{"material": "amorphous Ta₇₂Ga₁₇Hf₁₁ oxide", "nominal_atomic_percent": {"Ga": 5.19, "Hf": 3.36, "O": 69.47, "Ta": 21.98}, "how_its_cells_were_made": "The learned potential PET-MAD-S 1.6 cooled 6 melts of about 100 atoms (starting temperature 4200 to 4400 K) at 93 to 98 K/ps, with its pressure corrected to DFT's, to 45% of their starting temperature, and then to 300 K in a few ps. VASP, in r²SCAN+rVV10 without spin, then relaxed each glass's atoms and volume at 0 K. Springs kept the hot anions from pairing. So fast a quench leaves more disorder than a real glass has, and the composition may really crystallise or unmix.", "cell": "Number 3 of 6. One cell's values scatter about the glass's.", "atoms_in_the_cell": {"Ga": 6, "Hf": 3, "O": 70, "Ta": 22}, "structure": {"method": "A learned potential's quench, last relaxed in r²SCAN+rVV10 by our DFT code.", "cubic_cell_side_angstrom": 11.211, "positions_angstrom": {"Ga": [[1.99, 9.79, 6.56], [1.54, 9.87, 0.86], [3.7, 1.71, 7.27], [2.72, 7.15, 7.7], [0.99, 1.93, 1.7], [0.2, 4.98, 2.74]], "Hf": [[5.75, 6.7, 1.18], [0.44, 8.24, 4.16], [6.27, 3.31, 2.03]], "O": [[4.93, 5.02, 2.38], [3.82, 6.26, 0.39], [5.79, 7.11, 10.35], [4.76, 7.62, 2.85], [7.53, 6.7, 2.24], [7.2, 10.61, 10.45], [6.3, 5.12, 8.76], [2.56, 4.82, 9.94], [3.16, 11.07, 7.15], [1.26, 5.47, 1.38], [3.97, 10.68, 3.68], [0.96, 9.05, 8.01], [4.61, 10.59, 9.71], [0.09, 1.53, 5.38], [7.08, 9.91, 3.59], [10.44, 7.67, 5.9], [4.7, 5.6, 5.2], [0.44, 4.03, 5.56], [10.43, 5.19, 7.83], [9.91, 8.43, 2.98], [2.29, 1.63, 3.2], [9.16, 0.19, 4.26], [2.34, 8.9, 5.0], [2.55, 4.34, 3.92], [2.93, 7.18, 9.5], [2.4, 7.11, 3.38], [0.05, 6.27, 10.14], [4.01, 1.55, 0.01], [2.65, 2.16, 8.71], [8.74, 4.37, 10.03], [1.53, 6.45, 6.59], [0.16, 10.04, 5.53], [8.3, 0.87, 6.57], [8.84, 7.13, 8.04], [10.58, 1.07, 1.64], [2.04, 0.41, 1.21], [8.66, 10.23, 1.53], [9.58, 5.02, 2.51], [6.33, 1.26, 5.15], [6.89, 8.53, 0.87], [7.78, 1.96, 2.3], [6.57, 2.25, 0.04], [5.4, 0.82, 7.69], [4.74, 2.19, 2.51], [5.0, 3.2, 7.04], [6.8, 6.67, 6.5], [2.81, 2.26, 5.81], [7.1, 4.26, 3.64], [1.32, 9.37, 2.71], [7.23, 3.92, 6.38], [9.22, 9.32, 9.46], [8.57, 9.58, 6.17], [0.34, 3.18, 2.97], [3.63, 8.69, 7.35], [3.45, 9.65, 1.41], [6.36, 8.94, 8.58], [0.15, 6.21, 4.11], [7.25, 2.44, 8.74], [0.47, 10.46, 10.62], [4.77, 3.89, 10.17], [7.93, 7.57, 4.35], [10.65, 0.21, 7.89], [4.17, 5.89, 7.77], [1.48, 2.82, 0.2], [9.09, 5.64, 5.48], [5.86, 9.92, 6.18], [5.52, 11.13, 1.37], [1.44, 8.12, 0.34], [8.54, 7.12, 10.54], [6.64, 4.79, 0.56]], "Ta": [[10.92, 9.97, 9.06], [8.09, 8.63, 2.56], [9.58, 5.96, 9.42], [10.21, 0.23, 6.0], [2.96, 2.93, 10.32], [6.93, 3.78, 10.05], [3.72, 5.73, 3.63], [8.34, 5.61, 3.69], [3.75, 0.6, 2.16], [11.08, 5.67, 6.14], [5.76, 5.16, 6.76], [4.45, 5.83, 9.73], [3.3, 8.93, 3.15], [1.54, 2.73, 4.62], [1.76, 6.4, 11.08], [5.71, 0.48, 10.88], [4.85, 10.05, 7.87], [7.18, 10.8, 5.26], [7.42, 8.69, 10.13], [6.73, 2.17, 6.89], [8.54, 7.65, 6.25], [9.02, 0.61, 2.4]]}}, "density": {"method": "The volume that VASP's r²SCAN+rVV10 gave after the learned potential's quench.", "known_error": "It was 4% from the measured density (root mean square) in 45 oxide glasses and dense films.", "g_per_cm3": 7.14}, "thermal_conductivity": {"method": "Calculated by the harmonic theory of Allen and Feldman, in r²SCAN+rVV10 without spin, by our plane-wave PAW DFT code. That relaxed the cell's atoms again at its volume, to 0.003 eV/Å, and found its force constants by perturbation theory, at 500 eV and Γ. They were interpolated to 4×4×4 wavevectors, with the long-ranged forces of the Born charges. A mode's diffusivity sums its couplings to the others by the heat flux, and we gave that sum's delta function a Gaussian's standard deviation of 1.1 meV, which is four spacings of the lower half of the modes. The modes have Bose–Einstein statistics, and the structure is frozen at every temperature. Anharmonicity, the long free paths of sound waves, any electrons' heat and a film's interfaces are left out.", "known_error": "It usually reads low, and it failed its check on films. For about 55 bulk oxide glasses at room temperature, it gave a median 0.8 of the measured value, and 0.65 to 1.1 for eight in ten. About a quarter of those were measured as diffusivities, which we multiplied by our own heat capacities. For 19 oxide and nitride films the median was 0.8 too, but that range was 0.5 to 1.6, and it predicted the changes between one laboratory's films no better than assuming none. In–Zn and In–Ga–Zn oxides read 0.45 to 0.75, and no oxide of Hf or Zr could be checked. Other temperatures are nearly unchecked, and the cold values can be much lower still, as Si₃N₄'s was at 100 K.", "at_300_k_w_per_m_k": 0.707, "along_x_y_and_z_at_300_k_w_per_m_k": [0.704, 0.752, 0.665], "by_temperature_w_per_m_k": {"100 K": 0.379, "150 K": 0.505, "200 K": 0.594, "250 K": 0.659, "300 K": 0.707, "400 K": 0.77, "500 K": 0.807, "600 K": 0.83}}, "dielectric_response": {"method": "Perturbation theory in r²SCAN+rVV10 by our DFT code, on a shifted 2×2×2 mesh, with the ions' part from the harmonic modes at Γ. One soft mode can dominate that part in a cell.", "known_error": "These weren't themselves checked against measurements. In 356 oxide cells both constants were a median 2% above those of a method in VASP, whose static constant erred by about 25% against measured oxides. That one was 1.6 to 1.8 times too high for five of nine films with much La or Zr, and only 0.4 to 0.6 of the four highest measured constants, those of Nb₂O₅, SrTa₂O₆, LaLuO₃ and a bismuth borate.", "electronic_dielectric_constant": 4.01, "static_dielectric_constant": 15.9, "mean_born_charges_e": {"Ga": 3.43, "Hf": 5.38, "O": -2.36, "Ta": 5.84}}, "run_times": ["r²SCAN+rVV10 relaxation, perturbation theory with a field and Allen–Feldman sums in our DFT code (101 atoms): 790 s on 16 vCPUs (AMD EPYC)."]}